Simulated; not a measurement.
{"material": "amorphous Si₈₁Sr₁₉ oxynitride with 56% N", "nominal_atomic_percent": {"N": 32.8, "O": 25.77, "Si": 33.55, "Sr": 7.87}, "how_its_cells_were_made": "The learned potential PET-MAD-S 1.6 cooled 6 melts of about 100 atoms (starting temperature 3700 to 4300 K) at 80 to 94 K/ps, with its pressure corrected to DFT's, to 45% of their starting temperature, and then to 300 K in a few ps. VASP, in r²SCAN+rVV10 without spin, then relaxed each glass's atoms and volume at 0 K. Springs kept the hot anions from pairing. So fast a quench leaves more disorder than a real glass has, and the composition may really crystallise or unmix.", "cell": "Number 3 of 6. One cell's values scatter about the glass's.", "atoms_in_the_cell": {"N": 34, "O": 25, "Si": 34, "Sr": 8}, "structure": {"method": "A learned potential's quench, last relaxed in r²SCAN+rVV10 by our DFT code.", "cubic_cell_side_angstrom": 11.041, "positions_angstrom": {"N": [[4.13, 1.69, 5.56], [5.53, 3.81, 4.72], [8.14, 4.28, 2.18], [5.4, 2.9, 10.0], [9.71, 3.9, 11.02], [10.22, 5.84, 2.04], [2.45, 10.72, 10.11], [2.3, 4.04, 5.15], [2.81, 2.39, 8.97], [3.47, 4.88, 10.39], [8.87, 1.82, 2.91], [0.7, 0.78, 8.29], [6.36, 9.55, 5.36], [0.06, 0.01, 3.74], [6.14, 8.44, 7.94], [1.88, 7.18, 9.44], [0.41, 1.72, 10.99], [5.83, 5.59, 8.86], [2.18, 4.93, 7.79], [5.96, 2.57, 2.08], [7.67, 2.09, 0.34], [6.18, 3.57, 7.04], [2.86, 10.32, 4.61], [8.74, 10.57, 4.27], [2.4, 1.83, 3.27], [1.11, 3.86, 1.64], [3.26, 10.8, 7.6], [1.7, 1.3, 5.79], [8.08, 4.8, 4.84], [8.35, 6.99, 8.62], [6.39, 6.48, 6.3], [0.67, 8.98, 0.31], [0.39, 3.26, 7.19], [0.9, 4.32, 9.83]], "O": [[0.3, 5.73, 5.87], [10.43, 9.66, 6.38], [2.15, 10.6, 1.95], [6.79, 1.28, 5.42], [9.71, 8.51, 1.82], [10.07, 1.17, 6.01], [1.53, 6.49, 0.93], [7.84, 3.73, 9.16], [3.79, 8.1, 3.29], [3.7, 4.1, 2.56], [5.92, 5.4, 2.83], [8.69, 8.77, 10.65], [8.03, 6.92, 3.07], [4.18, 8.12, 5.92], [1.82, 7.83, 5.27], [10.41, 7.52, 4.17], [9.59, 10.84, 1.35], [9.41, 1.76, 9.2], [8.14, 6.18, 0.26], [1.4, 5.99, 3.46], [10.18, 10.44, 9.96], [5.47, 0.4, 0.31], [3.54, 8.92, 0.6], [3.3, 2.43, 0.63], [10.42, 6.84, 10.31]], "Si": [[3.13, 0.33, 6.05], [0.83, 5.51, 2.01], [0.71, 6.81, 4.68], [7.53, 5.39, 3.34], [5.26, 3.86, 3.02], [5.95, 1.93, 0.33], [6.7, 6.8, 8.11], [7.25, 10.82, 4.99], [2.17, 9.85, 0.44], [7.75, 2.61, 1.99], [0.39, 1.57, 6.83], [1.55, 3.43, 8.53], [5.83, 8.24, 6.28], [6.22, 3.98, 8.82], [3.2, 8.6, 4.66], [5.62, 2.45, 5.77], [1.76, 0.18, 3.42], [10.19, 10.72, 5.2], [8.64, 2.78, 10.23], [2.41, 0.69, 8.82], [10.01, 9.53, 0.45], [2.24, 5.54, 9.47], [10.76, 0.91, 9.75], [1.32, 4.51, 6.38], [9.56, 0.32, 2.87], [2.59, 2.98, 1.98], [9.58, 7.29, 2.77], [0.88, 7.42, 10.75], [3.72, 3.24, 10.25], [2.66, 2.45, 4.9], [0.33, 3.35, 0.11], [6.7, 4.79, 5.78], [8.8, 7.21, 10.21], [9.06, 5.06, 1.02]], "Sr": [[4.72, 9.79, 9.6], [8.53, 9.54, 8.15], [4.05, 5.59, 6.42], [10.06, 3.47, 4.13], [1.29, 9.12, 7.9], [4.64, 10.33, 2.34], [4.06, 6.57, 1.26], [9.86, 5.04, 8.37]]}}, "density": {"method": "The volume that VASP's r²SCAN+rVV10 gave after the learned potential's quench.", "known_error": "It was 4% from the measured density (root mean square) in 45 oxide glasses and dense films.", "g_per_cm3": 3.12}, "thermal_conductivity": {"method": "Calculated by the harmonic theory of Allen and Feldman, in r²SCAN+rVV10 without spin, by our plane-wave PAW DFT code. That relaxed the cell's atoms again at its volume, to 0.003 eV/Å, and found its force constants by perturbation theory, at 500 eV and Γ. They were interpolated to 4×4×4 wavevectors, with the long-ranged forces of the Born charges. A mode's diffusivity sums its couplings to the others by the heat flux, and we gave that sum's delta function a Gaussian's standard deviation of 1.5 meV, which is four spacings of the lower half of the modes. The modes have Bose–Einstein statistics, and the structure is frozen at every temperature. Anharmonicity, the long free paths of sound waves, any electrons' heat and a film's interfaces are left out.", "known_error": "It usually reads low, and it failed its check on films. For about 55 bulk oxide glasses at room temperature, it gave a median 0.8 of the measured value, and 0.65 to 1.1 for eight in ten. About a quarter of those were measured as diffusivities, which we multiplied by our own heat capacities. For 19 oxide and nitride films the median was 0.8 too, but that range was 0.5 to 1.6, and it predicted the changes between one laboratory's films no better than assuming none. In–Zn and In–Ga–Zn oxides read 0.45 to 0.75, and no oxide of Hf or Zr could be checked. Other temperatures are nearly unchecked, and the cold values can be much lower still, as Si₃N₄'s was at 100 K.", "at_300_k_w_per_m_k": 0.862, "along_x_y_and_z_at_300_k_w_per_m_k": [0.807, 0.831, 0.949], "by_temperature_w_per_m_k": {"100 K": 0.357, "150 K": 0.542, "200 K": 0.68, "250 K": 0.784, "300 K": 0.862, "400 K": 0.968, "500 K": 1.03, "600 K": 1.08}}, "dielectric_response": {"method": "Perturbation theory in r²SCAN+rVV10 by our DFT code, on a shifted 2×2×2 mesh, with the ions' part from the harmonic modes at Γ. One soft mode can dominate that part in a cell.", "known_error": "These weren't themselves checked against measurements. In 356 oxide cells both constants were a median 2% above those of a method in VASP, whose static constant erred by about 25% against measured oxides. That one was 1.6 to 1.8 times too high for five of nine films with much La or Zr, and only 0.4 to 0.6 of the four highest measured constants, those of Nb₂O₅, SrTa₂O₆, LaLuO₃ and a bismuth borate.", "electronic_dielectric_constant": 3.29, "static_dielectric_constant": 8.74, "mean_born_charges_e": {"N": -2.27, "O": -1.93, "Si": 3.1, "Sr": 2.47}}, "run_times": ["r²SCAN+rVV10 relaxation, perturbation theory with a field and Allen–Feldman sums in our DFT code (101 atoms): 396 s on 16 vCPUs (AMD EPYC)."]}